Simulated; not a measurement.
{"material": "amorphous Hf₆₅Sc₃₅ oxide", "nominal_atomic_percent": {"Hf": 23.01, "O": 64.6, "Sc": 12.39}, "how_its_cells_were_made": "The learned potential PET-MAD-S 1.6 cooled 6 melts of about 98 atoms (starting temperature 4200 to 4500 K) at 93 to 290 K/ps, with its pressure corrected to DFT's, to 45% of their starting temperature, and then to 300 K in a few ps. VASP, in r²SCAN+rVV10 without spin, then relaxed each glass's atoms and volume at 0 K. Springs kept the hot anions from pairing. So fast a quench leaves more disorder than a real glass has, and the composition may really crystallise or unmix.", "cell": "Number 5 of 6. One cell's values scatter about the glass's.", "atoms_in_the_cell": {"Hf": 23, "O": 64, "Sc": 12}, "structure": {"method": "A learned potential's quench, last relaxed in r²SCAN+rVV10 by our DFT code.", "cubic_cell_side_angstrom": 10.801, "positions_angstrom": {"Hf": [[3.54, 2.53, 4.79], [10.68, 1.05, 8.62], [10.67, 9.24, 0.74], [4.15, 5.29, 10.32], [0.65, 8.44, 4.34], [3.62, 7.93, 5.09], [8.58, 3.41, 3.39], [8.71, 0.28, 5.76], [3.37, 2.99, 8.03], [8.37, 9.07, 3.27], [10.74, 2.93, 5.81], [6.04, 2.45, 9.65], [6.49, 6.37, 3.39], [3.13, 8.29, 1.24], [1.3, 1.03, 2.88], [10.56, 6.07, 1.9], [9.57, 4.2, 8.83], [5.23, 0.03, 3.65], [9.03, 1.31, 0.71], [10.44, 8.52, 7.96], [7.56, 10.0, 8.69], [4.33, 8.24, 8.7], [2.12, 5.71, 6.93]], "O": [[2.66, 4.94, 8.79], [7.92, 7.28, 4.5], [4.72, 6.51, 4.18], [4.23, 9.35, 10.46], [3.83, 6.33, 1.46], [9.07, 1.99, 4.83], [10.25, 2.47, 10.16], [5.04, 1.75, 8.09], [5.57, 6.71, 9.36], [3.52, 10.1, 8.07], [2.52, 7.98, 3.26], [7.13, 4.56, 3.97], [0.64, 9.9, 2.79], [7.0, 9.17, 10.49], [1.98, 9.14, 5.63], [7.86, 2.63, 1.63], [0.27, 0.95, 6.43], [0.96, 10.04, 8.4], [2.96, 3.85, 0.28], [4.95, 4.04, 8.85], [4.47, 9.56, 2.17], [10.47, 8.03, 9.91], [3.09, 7.18, 10.05], [8.25, 6.01, 10.14], [5.91, 9.22, 7.93], [10.03, 10.72, 10.26], [0.04, 4.98, 10.37], [7.14, 0.42, 7.01], [2.16, 1.65, 1.23], [3.15, 1.47, 6.51], [8.39, 8.16, 8.2], [3.27, 4.01, 6.29], [8.7, 5.4, 7.37], [5.27, 1.53, 5.04], [9.92, 4.37, 4.63], [3.83, 3.73, 3.18], [3.7, 7.21, 7.01], [1.88, 1.72, 8.88], [10.49, 2.06, 2.05], [1.81, 9.76, 0.41], [0.52, 4.4, 7.1], [5.56, 3.7, 0.45], [10.48, 6.84, 3.69], [9.73, 9.67, 4.72], [6.55, 5.97, 1.44], [3.26, 0.88, 3.54], [4.51, 1.23, 10.56], [6.75, 8.3, 2.41], [1.22, 4.77, 2.19], [1.09, 7.41, 1.08], [7.79, 3.55, 9.55], [1.38, 2.42, 4.44], [10.43, 7.67, 6.09], [9.29, 7.86, 1.6], [9.36, 10.4, 7.69], [7.29, 10.47, 4.26], [9.04, 4.84, 1.96], [8.97, 10.41, 1.78], [9.61, 2.55, 7.63], [5.69, 1.11, 2.05], [7.35, 0.86, 10.1], [4.71, 9.58, 5.25], [1.09, 7.07, 8.01], [2.11, 6.3, 5.01]], "Sc": [[4.13, 2.51, 1.45], [2.0, 10.7, 6.81], [1.04, 3.34, 0.65], [7.39, 6.48, 8.45], [7.52, 7.53, 0.59], [5.64, 10.44, 0.63], [5.12, 0.21, 6.8], [7.5, 4.46, 0.62], [1.17, 6.59, 9.91], [2.94, 5.57, 3.1], [2.86, 0.09, 9.92], [9.34, 6.17, 5.44]]}}, "density": {"method": "The volume that VASP's r²SCAN+rVV10 gave after the learned potential's quench.", "known_error": "It was 4% from the measured density (root mean square) in 45 oxide glasses and dense films.", "g_per_cm3": 7.47}, "thermal_conductivity": {"method": "Calculated by the harmonic theory of Allen and Feldman, in r²SCAN+rVV10 without spin, by our plane-wave PAW DFT code. That relaxed the cell's atoms again at its volume, to 0.003 eV/Å, and found its force constants by perturbation theory, at 500 eV and Γ. They were interpolated to 4×4×4 wavevectors, with the long-ranged forces of the Born charges. A mode's diffusivity sums its couplings to the others by the heat flux, and we gave that sum's delta function a Gaussian's standard deviation of 1.1 meV, which is four spacings of the lower half of the modes. The modes have Bose–Einstein statistics, and the structure is frozen at every temperature. Anharmonicity, the long free paths of sound waves, any electrons' heat and a film's interfaces are left out.", "known_error": "It usually reads low, and it failed its check on films. For about 55 bulk oxide glasses at room temperature, it gave a median 0.8 of the measured value, and 0.65 to 1.1 for eight in ten. About a quarter of those were measured as diffusivities, which we multiplied by our own heat capacities. For 19 oxide and nitride films the median was 0.8 too, but that range was 0.5 to 1.6, and it predicted the changes between one laboratory's films no better than assuming none. In–Zn and In–Ga–Zn oxides read 0.45 to 0.75, and no oxide of Hf or Zr could be checked. Other temperatures are nearly unchecked, and the cold values can be much lower still, as Si₃N₄'s was at 100 K.", "at_300_k_w_per_m_k": 0.875, "along_x_y_and_z_at_300_k_w_per_m_k": [0.84, 0.922, 0.863], "by_temperature_w_per_m_k": {"100 K": 0.42, "150 K": 0.59, "200 K": 0.718, "250 K": 0.81, "300 K": 0.875, "400 K": 0.955, "500 K": 1.0, "600 K": 1.03}}, "dielectric_response": {"method": "Perturbation theory in r²SCAN+rVV10 by our DFT code, on a shifted 2×2×2 mesh, with the ions' part from the harmonic modes at Γ. One soft mode can dominate that part in a cell.", "known_error": "These weren't themselves checked against measurements. In 356 oxide cells both constants were a median 2% above those of a method in VASP, whose static constant erred by about 25% against measured oxides. That one was 1.6 to 1.8 times too high for five of nine films with much La or Zr, and only 0.4 to 0.6 of the four highest measured constants, those of Nb₂O₅, SrTa₂O₆, LaLuO₃ and a bismuth borate.", "electronic_dielectric_constant": 4.21, "static_dielectric_constant": 19.6, "mean_born_charges_e": {"Hf": 4.95, "O": -2.48, "Sc": 3.72}}, "notes_on_the_results": {"remarks": ["1 of the 6 melts showed Bragg peaks at first, and ended amorphous only when cooled again, faster."]}, "run_times": ["r²SCAN+rVV10 relaxation, perturbation theory with a field and Allen–Feldman sums in our DFT code (99 atoms): 846 s on 16 vCPUs (AMD EPYC)."]}